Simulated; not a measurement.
{"formula": "ScRhIr6", "space_group": "Fm-3m", "property": "Bader charges", "method": {"name": "r²SCAN, with Bader's analysis of the density", "program": "our DFT code", "known_error": "In our tests on over 100 crystals, our DFT code's and VASP's mean charges of an element differed by 0.01 e in the median, and by about 0.3 e at most, in perchlorates, where our DFT code's match a calculation with all the electrons."}, "notes": ["A Bader charge is not an oxidation state: in a salt it's usually smaller, and in an alloy it also counts how the atoms share the space.", "Our own script averages the atoms' charges, and gives any maximum of the density on a bond between two like atoms of a non-metal or metalloid to those atoms.", "Electrons between the atoms, as in an electride, count as an atom's unless the density has a maximum there.", "The values leave out spin–orbit coupling."], "structure": {"cell": {"a": 7.741}, "sites": [["Sc", "4a", 0, 0, 0], ["Rh", "4b", 0.5, 0.5, 0.5], ["Ir", "24d", 0, 0.25, 0.25]], "relaxed_in": "r²SCAN", "starting_structure": "a calculated one from the Open Quantum Materials Database"}, "values": {"mean_charges_e": {"Sc": 1.63, "Rh": 0.15, "Ir": -0.3}, "mean_basin_volumes_Å3": {"Sc": 8.4, "Rh": 13.1, "Ir": 15.8}}, "ground_state": {"method": "r²SCAN", "program": "our DFT code", "energy_above_hull_meV_per_atom": 17, "magnetic_order": "none"}, "run_times": {"this_property": ["Our DFT code, r²SCAN single point with Bader charges (8 atoms, 9×9×9 k-mesh): 14 s on 4 vCPUs (AMD EPYC)."]}}